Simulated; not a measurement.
{"property": "formation energy and charge levels of a defect in a 2D semiconductor or insulator", "host": "monolayer h-BN (honeycomb)", "formula": "BN", "defect": "an adatom of Tl", "symbol": "Tl_ad", "series": ["Adatoms on monolayer h-BN, with what is put in changing", "Monolayers with Tl as an adatom, with the host changing"], "method": "Plane-wave PAW DFT in our DFT code, on a free-standing monolayer that repeats only in its plane, with no symmetry and no vibrations. r²SCAN+rVV10 made 70 rough relaxations in a cell of 50 sites at one k-point, from different sites, remade bonds, random moves and net spins, and from the lowest neutral shapes among 120 relaxations in a learned potential. The search had no starts from the learned potential PET-MAD. In 3,051 other cases its starts gave a neutral form over 0.1 eV (4% of a typical gap) below the other first starts' in 1.0%, and such a form of another defect in 2.4%. That test covered only neutral states. r²SCAN+rVV10 relaxed the lowest few at each charge in the main cell of 162 sites at Γ, and HSE06, which has no dispersion here, relaxed the lowest few of those, and each charge's shape at the next. r²SCAN+rVV10 also tried HSE06's lowest. rev-vdW-DF2 relaxed only r²SCAN+rVV10's lowest, or failing that HSE06's. Each of these three functionals has its own lattice, which is held. Forces were brought under 0.025 eV/Å. The charges from −2 to +2 were tried. The screened hybrid is a single point on HSE06's structure. It is r²SCAN with a share of exact exchange that follows the sheet's calculated screening, from 18% at short range to 100% at long range. Spin–orbit coupling is only in the values that name it, which are single points with any moment along the normal. Each listed charge's lowest state in the main cell was tested by our DFT code's search for lower electronic states. A charged cell is corrected to a lone defect by our own form of the dielectric-slab correction (after Komsa and others, Phys. Rev. X 4, 031044), with r²SCAN+rVV10's static polarisabilities and the far atoms' potentials.", "lab_check_and_known_error": "This kind missed its lab check for levels, sites and ionisation energies, and passed it for the type of doping. The levels were measured by tunnelling in Mo and W dichalcogenides on substrates, while these sheets are free, and are themselves uncertain by 0.1 to 0.35 eV. With spin–orbit shifts added, HSE06's one-electron levels missed 21 measured depths by 0.30 eV on average (14% of the gap, against a mark of 10%), mostly by being shallower, and ordered 87% of clearly different pairs rightly. Its charge transition levels missed 12 by 0.29 eV (15%), the screened hybrid's by 0.27 (14%), and both ordered only 55% rightly. HSE06 had the measured type of doping in 24 of 26 cases, and the site, shape or spin in 10 of 14, some of them measured on thicker crystals, and two hosts' ionisation energies missed by 3% on average. Before doubtful measurements were set aside those were 25 of 29, 10 of 15 and, for three hosts, 6%. No formation energy was checked against a measurement. In r²SCAN+rVV10, and mostly in Mo and W dichalcogenides, a cell about twice as large moved formation energies and levels by 0.02 eV on average (under 1% of the mean energy or gap), though a shallow carrier's can move by 0.2. In that functional VASP repeated 49 formation energies to 0.02 eV on average (0.7% of their mean size), and 99 levels to under 0.01 eV (0.3% of the gap). In 59 cases from across this kind, a search with three times the starts found an HSE06 state that was over 0.1 eV lower (4% of a typical gap) at 10 of 195 charges, by up to 0.85 eV, though at none in a Mo or W dichalcogenide.", "definitions": "A defect counts as named while its guests stay near their sites and no other atom leaves its own by most of a bond. Other defects of the same atoms, such as swaps, weren't searched in full. Charge transition levels are thermodynamic, between the lowest shapes and spins found at each charge, and include the weakly screened energy of charging a sheet in vacuum. Of the band gaps, only the screened hybrid's and G₀W₀'s have that energy too, so a level just beyond another method's edge (a negative depth) can be inside a free sheet's gap. The screened hybrid's depths can be a few tenths of an eV too large, as its gap is mostly wider than G₀W₀'s and lacks spin–orbit coupling. A substrate or a dielectric would narrow the gap, and make donors and acceptors shallower. A carrier spreads over the cell if its mean weight on the outer half of the atoms is over 60% of that on all. A charge that is only such a carrier isn't counted, and a method that doesn't hold a charge has no value for its levels. A defect that is positive at mid-gap acts as a donor, and one that is negative as an acceptor, while a neutral one may still be a deep trap. There two charges are given where a level lies within 0.1 eV, and a neutral defect's spread carrier counts as given up. The screening length is 2π times the in-plane polarisability. One-electron levels are Kohn–Sham eigenvalues above that method's valence band, aligned by the far atoms with no charge correction. They're among the ten bands on either side of the last filled one, less those that spread over the cell. Without spin or spin–orbit coupling each holds two electrons. HSE06's solid reservoirs have r²SCAN+rVV10's cells, which are scaled to its own minimum unless they hold layers, chains or molecules. In a limit that is rich in one of the host's elements, the monolayer sets the other's, and no further compound is considered. A method in which the monolayer is unstable against its elements has no such limits. Heights count from the bent sheet, and nearest atoms are in Å from the defect's middle, with z along the normal. Moments are Hirshfeld's. A small v is a vacancy.", "notes": ["The bottom of this sheet's conduction band is a weakly bound state near the vacuum level, so depths from it are less sure.", "Tl_ad(0) is counted, in r²SCAN+rVV10 and the runs that start from it, with another shape. There: One Tl lies 3.05 Å from the sheet's middle plane, with 1 N at 3.05 Å and 2 B at 3.30 and 3.32 Å. No covalent bond's length joins the Tl to the sheet.", "Tl_ad(-1) has its shortest bond at 3.13 Å in r²SCAN+rVV10, which has dispersion, against HSE06's 3.45.", "Tl_ad(-1) ended with other moments in r²SCAN+rVV10 with spin–orbit coupling than it started with.", "At the charge +2, r²SCAN+rVV10 didn't hold a further hole at the defect.", "At the charge -2 the atoms ended in HSE06 as another defect than when neutral, or didn't settle, so the levels and the stable charges leave it out."], "host_values": {"lattice_constants_Å": {"HSE06": [2.495], "r²SCAN+rVV10": [2.499], "rev-vdW-DF2": [2.509]}, "bonds_in_HSE06_Å": {"B–N": [1.44]}, "band_gap_eV": {"HSE06": 5.67, "screened hybrid": 7.72, "r²SCAN+rVV10": 5.21, "rev-vdW-DF2": 4.36, "r²SCAN+rVV10 with spin–orbit coupling": 5.21, "G₀W₀ from r²SCAN, on HSE06's structure": 7.34}, "valence_band_from_the_vacuum_eV": {"HSE06": -6.57, "screened hybrid": -7.85, "r²SCAN+rVV10": -6.04, "rev-vdW-DF2": -5.97, "r²SCAN+rVV10 with spin–orbit coupling": -6.04}, "static_screening_length_in_r²SCAN+rVV10_Å": 8.6, "formation_energy_eV_per_formula_unit": {"HSE06": -2.67, "r²SCAN+rVV10": -2.69, "rev-vdW-DF2": -2.55}}, "formation_energy_when_neutral_eV": {"caution": "Some of these results are doubtful; see the notes after them.", "from hcp Tl": {"HSE06": 1.9, "r²SCAN+rVV10": 2.01, "rev-vdW-DF2": 1.9}, "notes_on_the_results": {"caution": ["At the charge 0, r²SCAN+rVV10 has another shape or spin than HSE06, and rev-vdW-DF2 starts from that."]}}, "energy_released_as_the_free_neutral_atom_joins_the_sheet_eV": {"HSE06": 0.06, "r²SCAN+rVV10": 0.33, "rev-vdW-DF2": 0.3}, "charge_with_the_Fermi_level_at_mid_gap": {"HSE06": "0", "screened hybrid": "0", "r²SCAN+rVV10": "0", "rev-vdW-DF2": "0"}, "charges_stable_within_the_gap": {"HSE06": [1, 0], "screened hybrid": [1, 0, -1]}, "charge_transition_levels": [{"transition": "(+1/0)", "caution": "Some of these results are doubtful; see the notes after them.", "from_the_vacuum_eV": {"HSE06": -4.08, "screened hybrid": -4.19, "r²SCAN+rVV10": -4.06, "rev-vdW-DF2": -4.17, "r²SCAN+rVV10 with spin–orbit coupling": -4.43}, "above_the_valence_band_eV": {"HSE06": 2.49, "screened hybrid": 3.66, "r²SCAN+rVV10": 1.98, "rev-vdW-DF2": 1.8, "r²SCAN+rVV10 with spin–orbit coupling": 1.61}, "below_the_conduction_band_eV": {"HSE06": 3.18, "screened hybrid": 4.06, "r²SCAN+rVV10": 3.22, "rev-vdW-DF2": 2.56, "r²SCAN+rVV10 with spin–orbit coupling": 3.6}, "notes_on_the_results": {"caution": ["At the charge 0, r²SCAN+rVV10 has another shape or spin than HSE06, and rev-vdW-DF2 starts from that."]}}, {"transition": "(0/-1)", "caution": "Some of these results are doubtful; see the notes after them.", "from_the_vacuum_eV": {"HSE06": -0.87, "screened hybrid": -0.93, "r²SCAN+rVV10": -1.04, "r²SCAN+rVV10 with spin–orbit coupling": -0.91}, "above_the_valence_band_eV": {"HSE06": 5.7, "screened hybrid": 6.92, "r²SCAN+rVV10": 5.0, "r²SCAN+rVV10 with spin–orbit coupling": 5.14}, "below_the_conduction_band_eV": {"HSE06": -0.03, "screened hybrid": 0.8, "r²SCAN+rVV10": 0.21, "r²SCAN+rVV10 with spin–orbit coupling": 0.07}, "notes_on_the_results": {"caution": ["In HSE06, the screened hybrid, r²SCAN+rVV10 and r²SCAN+rVV10 with spin–orbit coupling electrons reach far into the cell's vacuum, so that state may not be bound. At the charge 0, r²SCAN+rVV10 has another shape or spin than HSE06, and rev-vdW-DF2 starts from that."]}}], "agreement_of_the_methods": "HSE06, r²SCAN+rVV10 and rev-vdW-DF2 agree on the sign of the formation energy from the elements, and span 0.11 eV, or 5% of the largest. HSE06, screened hybrid, r²SCAN+rVV10 and rev-vdW-DF2 agree on its charge at mid-gap. From the vacuum, the 4 functionals' (+1/0) levels span 0.13 eV, or 2% of HSE06's gap. From the vacuum, the 3 functionals' (0/-1) levels span 0.17 eV, or 3% of HSE06's gap.", "states": [{"charge": 1, "method": "HSE06", "net_spin_μB": 0, "structure": "One Tl lies 2.65 Å from the sheet's middle plane, in a hollow, with 3 N at 2.97 Å and 3 B at 3.04 Å.", "Bader_charges_e": ["Tl +0.83"], "one_electron_levels_in_the_gap_eV": {"HSE06": ["3.06 (×2): empty, 78% on Tl, 13% on N, 9% on B", "3.79: empty, 75% on Tl, 14% on N, 11% on B", "5.46 (×2): empty, 70% on B, 26% on N", "5.50: empty, 48% on B, 42% on N, 10% on Tl"], "r²SCAN+rVV10 with spin–orbit coupling": ["1.79 (×2): empty", "2.88 (×2): empty", "3.60 (×2): empty", "4.70 (×4): empty", "4.94 (×2): empty", "5.09 (×4): empty"]}, "charge_correction_eV": 1.02, "nearest_atoms": ["Tl 0.00 0.00 2.76", "N 1.24 0.73 0.17", "N -1.25 0.73 0.17", "N 0.00 -1.43 0.15", "B 0.00 1.47 0.11", "B 1.26 -0.72 0.09", "B -1.27 -0.72 0.09"]}, {"charge": 0, "method": "HSE06", "net_spin_μB": 1, "structure": "One Tl lies 3.40 Å from the sheet's middle plane, in line with a site of N along the normal, with 1 N at 3.36 Å and 3 B at 3.67 (×2) and 3.75 Å. No covalent bond's length joins the Tl to the sheet.", "largest_moments_μB": ["Tl 0.87"], "Bader_charges_e": ["Tl +0.04"], "one_electron_levels_in_the_gap_eV": {"HSE06": ["3.65: up, filled, 86% on Tl, 7% on B, 7% on N", "4.53: up, empty, 83% on Tl, 9% on N, 8% on B", "4.80: up, empty, 80% on Tl, 11% on N, 9% on B", "4.80: down, empty, 81% on Tl, 10% on B, 10% on N", "5.09: down, empty, 77% on Tl, 12% on N, 11% on B", "5.27: down, empty, 74% on Tl, 14% on B, 13% on N"], "r²SCAN+rVV10 with spin–orbit coupling": ["3.10: filled", "3.89: empty", "3.95: empty", "4.79: empty", "4.88 (×2): empty"]}, "nearest_atoms": ["Tl 0.00 0.00 3.43", "N 0.14 0.07 0.07", "B -1.11 0.79 0.04", "B 0.15 -1.38 0.04", "B 1.39 0.79 0.04"]}, {"charge": -1, "method": "HSE06", "net_spin_μB": 2, "structure": "One Tl lies 3.47 Å from the sheet's middle plane, in line with a site of N along the normal, with 1 N at 3.45 Å and 3 B at 3.75 Å. No covalent bond's length joins the Tl to the sheet. The sheet bends by 0.2 Å across the cell.", "largest_moments_μB": ["Tl 1.51"], "Bader_charges_e": ["Tl -0.70"], "one_electron_levels_in_the_gap_eV": {"HSE06": ["5.28 (×2): up, filled, 74% on Tl, 14% on B, 12% on N"], "r²SCAN+rVV10 with spin–orbit coupling": ["0.16 (×4): filled", "4.75 (×2): filled"]}, "charge_correction_eV": 1.13, "nearest_atoms": ["Tl 0.00 0.00 3.36", "N -0.04 -0.05 -0.09", "B 1.20 0.67 -0.12", "B -1.29 0.67 -0.10", "B -0.04 -1.49 -0.08"], "next_states_found": [{"higher_by_eV": {"HSE06": 0.49}, "net_spin_μB": 0, "structure": "One Tl lies 3.40 Å from the sheet's middle plane, with 1 N at 3.37 Å and 3 B at 3.60, 3.62 and 3.85 Å. No covalent bond's length joins the Tl to the sheet."}]}], "run_times": ["r²SCAN+rVV10 single point in our DFT code (50 atoms): 9 s on 4 vCPUs (AMD EPYC).", "r²SCAN+rVV10 rough relaxations of the search, up to eight in turn, in our DFT code, 17 runs (51 atoms): 63 to 9,349 s each on 4 vCPUs (AMD EPYC 9755).", "relaxations with a learned potential, and not DFT (51 atoms): 7 s on one shared H100.", "r²SCAN+rVV10 single point in our DFT code, 5 runs (162 to 163 atoms): 28 to 286 s each on 16 vCPUs (AMD EPYC, AMD EPYC 9755).", "r²SCAN+rVV10 relaxation in our DFT code, 9 runs (163 atoms): 119 to 3,109 s each on 16 vCPUs (AMD EPYC 9755, Intel Xeon 6975P-C).", "HSE06 single point in our DFT code (162 atoms): 16 s on one H200.", "HSE06 relaxation in our DFT code, 8 runs (163 atoms): 16 to 271 s each on one H100.", "HSE06 search for a lower electronic state in our DFT code, 3 runs (163 atoms): 29 to 57 s each on one H100.", "r²SCAN+rVV10 search for a lower electronic state in our DFT code, 3 runs (163 atoms): 165 to 704 s each on 16 vCPUs (AMD EPYC 9755).", "screened hybrid single point in our DFT code (162 atoms): 33 s on one H200.", "screened hybrid single point with a search for a lower electronic state in our DFT code, 3 runs (163 atoms): 32 to 188 s each on one H100.", "rev-vdW-DF2 single point in our DFT code (162 atoms): 27 s on 16 vCPUs (AMD EPYC).", "rev-vdW-DF2 relaxation with a search for a lower electronic state in our DFT code, 3 runs (163 atoms): 289 to 994 s each on 16 vCPUs (AMD EPYC 9755).", "r²SCAN+rVV10 spin–orbit single point in our DFT code (162 atoms): 14 s on one H200.", "r²SCAN+rVV10 spin–orbit single point with a search for a lower electronic state in our DFT code, 3 runs (163 atoms): 11 to 113 s each on one H100."]}